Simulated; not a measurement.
{"formula": "C14H13BrHgI2N4", "space_group": "P-1", "property": "relaxed structure and formation energy", "method": {"name": "r²SCAN+rVV10", "program": "dft", "known_error": "On molecular and organic crystals with hydrogen in our tests, none with a Hubbard U, it put 14 formation energies 0.1 eV per atom below their measured enthalpies, and made volumes 5% too small, on average. Its competing phases and elements may have used any of our builds. Put on one zero, their energies agreed within 0.13 meV per atom in nine of ten, but about one magnetic run in fifty ended in another state."}, "notes": ["The values with spin–orbit coupling rest on a further run, with no atom moved. All the others leave it out.", "The hull is built from a list of measured and predicted phases of these elements, in the same method. Most of those were relaxed by a learned potential and then loosely by DFT, which in a few left the potential's cell as it was.", "The formation energy leaves out zero-point energy, which matters with so much hydrogen.", "The cohesive energy is relative to free atoms, and not to free molecules.", "An organic compound can lie far above the hull and still keep, since its bonds change only over high barriers.", "The groups are judged by their atoms' distances, and leave out bonds to metals.", "A label such as C1 counts that element's sites, in the structure's order.", "Our list of phases has no other structure of this formula, so none was compared.", "In a crystal of molecules, the gap in r²SCAN+rVV10 was typically 35 to 45% narrower than by G₀W₀ in our tests.", "With spin–orbit coupling a gap in r²SCAN+rVV10 is usually too narrow, so it needn't be nearer the real one than the gap without."], "caution": "Some of these results are doubtful; see the notes after them.", "values": {"formation_energy_eV_per_atom": -0.034, "energy_above_hull_meV_per_atom": 257, "cohesive_energy_eV_per_atom": 4.68, "band_gap_eV": 3.45, "gap_is_direct": false, "least_direct_gap_eV": 3.47, "density_g_per_cm3": 2.86, "volume_Å3_per_atom": 12.8, "magnetic_order": "none", "formation_energy_with_spin_orbit_eV_per_atom": -0.033, "band_gap_with_spin_orbit_eV": 3.29, "least_direct_gap_with_spin_orbit_eV": 3.31, "covalent_groups_of_non_metals_per_formula_unit": {"C14H13BrN4": 1}, "dimensions_of_bonding": 0, "is_polar": false, "nearest_neighbours_Å": {"C–H": 1.08, "C–N": 1.32, "C–C": 1.37, "C–Br": 1.9, "Hg–N": 2.32, "Hg–I": 2.73}, "neighbours": {"Hg": "2 N at 2.32 and 2.38 Å (81° apart) and 2 I at 2.73 Å [HgN₂I₂, with angles of 81 to 127°]", "C1, C2, C4 and C6": "1 H at 1.08 Å, 1 C at 1.37 Å and 1 N at 1.37 to 1.38 Å (C–C–N 106 to 109°)", "C3 and C5": "1 H at 1.08 Å and 2 N at 1.32 to 1.35 Å (N–C–N 110 to 111°)", "C7 and C14": "2 H at 1.09 Å (106 to 107° apart), 1 N at 1.45 to 1.46 Å and 1 C at 1.51 Å (N–C–C 113 to 114°)", "C8, C11 and C13": "1 H at 1.08 to 1.09 Å and 2 C at 1.39 to 1.40 Å (C–C–C 118 to 120°)", "C9": "2 C at 1.39 Å (122° apart) and 1 Br at 1.90 Å", "C10 and C12": "3 C at 1.39 to 1.51 Å", "N1 and N2": "2 C at 1.32 to 1.38 Å (107° apart) and 1 Hg at 2.32 to 2.38 Å", "N3 and N4": "3 C at 1.34 to 1.46 Å", "H1, H2, H3, H4, H5, H6, H7, H8, H9, H10, H11, H12 and H13": "1 C at 1.08 to 1.09 Å", "I1 and I2": "1 Hg at 2.73 Å", "Br": "1 C at 1.90 Å"}, "lowest_mixture_of_other_formulas": [{"formula": "C", "share_of_atoms": 0.386}, {"formula": "NH4I", "space_group": "P4/nmm", "share_of_atoms": 0.343, "formation_energy_eV_per_atom": -0.499, "structure_is_from": "the Materials Project"}, {"formula": "NH4Br", "space_group": "P-43m", "share_of_atoms": 0.171, "formation_energy_eV_per_atom": -0.6, "structure_is_from": "the Materials Project"}, {"formula": "C3H6N6", "space_group": "P2_1/c", "share_of_atoms": 0.071, "formation_energy_eV_per_atom": -0.23}, {"formula": "Hg", "share_of_atoms": 0.029}], "energy_above_that_mixture_meV_per_atom": 257}, "structure": {"cell": {"a": 8.352, "b": 9.097, "c": 12.141, "alpha": 102.41, "beta": 95.3, "gamma": 91.39}, "sites": [["Hg", "2i", 0.0701, 0.1816, 0.1718], ["C", "2i", 0.0401, 0.3694, 0.6158], ["C", "2i", 0.0618, 0.5354, 0.3255], ["C", "2i", 0.1288, 0.6041, 0.6354], ["C", "2i", 0.1534, 0.5808, 0.9486], ["C", "2i", 0.2512, 0.8105, -0.0027], ["C", "2i", 0.2849, 0.5816, 0.0247], ["C", "2i", 0.2947, 0.4086, 0.5278], ["C", "2i", 0.3692, 0.8524, 0.3133], ["C", "2i", 0.3688, 0.8451, 0.4261], ["C", "2i", 0.413, 0.3221, 0.5876], ["C", "2i", 0.4133, 0.3191, 0.7016], ["C", "2i", 0.4805, 0.7698, 0.2494], ["C", "2i", 0.4774, 0.7612, 0.477], ["C", "2i", 0.4913, 0.7828, 0.1287], ["N", "2i", -0.0053, 0.6108, 0.6853], ["N", "2i", 0.1338, 0.7245, 0.9328], ["N", "2i", 0.1601, 0.4596, 0.5911], ["N", "2i", 0.3452, 0.7282, 0.0546], ["H", "2i", 0.0385, 0.2485, 0.5898], ["H", "2i", 0.0729, 0.4876, 0.9053], ["H", "2i", 0.1709, 0.5618, 0.2909], ["H", "2i", 0.2038, 0.6993, 0.6284], ["H", "2i", 0.2477, 0.3384, 0.4458], ["H", "2i", 0.2719, 0.9299, 0.0044], ["H", "2i", 0.2856, 0.9213, 0.2757], ["H", "2i", 0.3389, 0.4939, 0.0611], ["H", "2i", 0.3276, 0.3826, 0.7526], ["H", "2i", 0.3532, 0.5086, 0.5099], ["H", "2i", 0.408, 0.2795, 0.9059], ["H", "2i", 0.4814, 0.765, 0.5672], ["H", "2i", 0.4874, 0.0995, 0.8748], ["I", "2i", 0.0749, 0.0861, 0.816], ["I", "2i", 0.3937, 0.2403, 0.1801], ["Br", "2i", 0.2217, 0.9567, 0.5181]], "relaxed_in": "r²SCAN+rVV10", "before_relaxation": {"source": "a measured one from the Crystallography Open Database", "space_group": "P-1", "cell": {"a": 8.419, "b": 9.236, "c": 12.274, "alpha": 102.49, "beta": 95.99, "gamma": 91.46}, "sites": [["Hg", "2i", 0.0655, 0.1895, 0.1748], ["C", "2i", 0.0413, 0.3703, 0.6148], ["C", "2i", 0.0583, 0.5386, 0.3277], ["C", "2i", 0.1347, 0.5994, 0.6402], ["C", "2i", 0.1548, 0.5841, 0.9529], ["C", "2i", 0.246, 0.8125, 0.0013], ["C", "2i", 0.2889, 0.5901, 0.0293], ["C", "2i", 0.2973, 0.412, 0.5319], ["C", "2i", 0.3708, 0.8548, 0.3158], ["C", "2i", 0.3722, 0.844, 0.4283], ["C", "2i", 0.4128, 0.321, 0.5896], ["C", "2i", 0.4144, 0.3142, 0.7018], ["C", "2i", 0.48, 0.7765, 0.2527], ["C", "2i", 0.4815, 0.7594, 0.4762], ["C", "2i", 0.4903, 0.7925, 0.1335], ["N", "2i", 0.0011, 0.6063, 0.6883], ["N", "2i", 0.1302, 0.727, 0.9382], ["N", "2i", 0.1626, 0.4584, 0.5942], ["N", "2i", 0.3452, 0.734, 0.0587], ["H", "2i", 0.0283, 0.263, 0.592], ["H", "2i", 0.0897, 0.4958, 0.9151], ["H", "2i", 0.155, 0.5693, 0.3006], ["H", "2i", 0.2025, 0.6853, 0.6389], ["H", "2i", 0.2539, 0.3511, 0.4597], ["H", "2i", 0.2578, 0.9186, 0.0069], ["H", "2i", 0.2945, 0.915, 0.2832], ["H", "2i", 0.3338, 0.5068, 0.056], ["H", "2i", 0.3427, 0.3736, 0.748], ["H", "2i", 0.3548, 0.4988, 0.5205], ["H", "2i", 0.421, 0.2631, 0.8952], ["H", "2i", 0.482, 0.7558, 0.5547], ["H", "2i", 0.4915, 0.1036, 0.867], ["I", "2i", 0.072, 0.0706, 0.8084], ["I", "2i", 0.3824, 0.2458, 0.1777], ["Br", "2i", 0.2271, 0.9509, 0.5195]]}}, "measured": ["Measured at 173 K: a = 8.419 Å, b = 9.236 Å, c = 12.274 Å, α = 102.49°, β = 95.99° and γ = 91.46° (Wang et al., Crystal Growth & Design, 2007; COD 4504103). The relaxed volume is 3.2% smaller. In the measured cell, the relaxed fractional coordinates put every atom but H within 0.16 Å of its measured place, and every H within 0.22 Å. A measured place of H is often rough, above all where it was found with X-rays, which hardly see H and put it too near the atom that it is bonded to."], "notes_on_the_results": {"notes": ["DFT reaches this structure both by itself and after a learned potential has taken the relaxation's first steps. No distortion of lower symmetry was looked for, except any that an order of spins or orbitals brings, so the crystal may be unstable against one.", "The strongest bonds, judged by their lengths, form separate Hg₂C₂₈N₈H₂₆I₄Br₂ groups, and the shortest contact between those is H–H at 2.47 Å. Between atoms other than H it is C–C at 3.30 Å.", "The formation energy is relative to solid Hg, graphite, N₂ molecules, H₂ molecules, solid I₂ and solid Br₂.", "No moments survive from a start with parallel spins.", "The band gap is indirect, from the zone-boundary point k = (0.5, 0, 0) to the zone-boundary point k = (0.5, 0.5, −0.5). The least direct gap lies at the zone-boundary point k = (0.5, 0.5, −0.5). Here k is in the reciprocal axes of the conventional cell.", "Its band edges weren't searched for again with spin–orbit coupling, so its gap with that may be too wide."]}, "run_times": {"relaxation_and_ground_state": ["The learned potential PET-MAD, first guess at the structure, which DFT may not use (70 atoms): 69 s on 4 vCPUs (AMD EPYC).", "r²SCAN+rVV10 single point, 3 runs (70 atoms): from 17 s (8 k-points) to 39 s (12 k-points, spin-polarised) on 16 vCPUs (Intel Xeon), summing to 84 s.", "r²SCAN+rVV10 relaxation, 4 runs (70 atoms): from 28 s (8 k-points, 7 steps) to 63 s (12 k-points, 13 steps) on 16 vCPUs (Intel Xeon), summing to 3.0 min.", "r²SCAN+rVV10 single point with band energies, 2 runs (70 atoms, 12 k-points): 28 s (bands at 60 k-points) and 61 s (bands at 83 k-points) on 16 vCPUs.", "r²SCAN+rVV10+SOC single point with band energies (70 atoms, 8 k-points, bands at 12 k-points): 83 s on 16 vCPUs (Intel Xeon).", "Together these used 2.0 vCPU-hours."]}}